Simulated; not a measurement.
{"formula": "LiCl·H2O", "space_group": "Cmcm", "property": "point defect", "of": {"defect": "Co on Li's site", "site": ["Li", "4a", 0, 0, 0]}, "method": {"name": "r²SCAN supercell at one k-point, searched from several starting structures in PBEsol, corrected for its size, and set against HSE06's band edges", "program": "VASP 6.6.1, with our DFT code for the band edges and the permittivity, and pydefect 0.10.1 for the correction", "known_error": "Twenty-nine levels of Ti to Cu, nearly all in tetrahedral semiconductors, were 0.2 eV from measured ones on average, but both in gaps of over 3.5 eV were 0.8 too high; formation energies were 0.5 eV off for Schottky and Frenkel pairs, nearly all in halides, and a like calculation of neutral oxygen vacancies was 0.8 eV off."}, "notes": ["Only the nearest neighbours are listed, so longer bonds may be left out.", "The remaining notes are on the crystal's structure and ground state.", "The gap in r²SCAN is typically 20 to 30% too narrow, by our tests."], "caution": "Some of these results are doubtful; see the notes after them.", "values": {"stable_charges": null, "transition_levels": null, "formation_energy_with_fermi_level_at_valence_band_top_eV": null, "formation_energy_with_fermi_level_in_mid_gap_eV": null}, "structure": {"cell": {"a": 7.592, "b": 7.681, "c": 7.591}, "sites": [["Li", "4a", 0, 0, 0], ["Li", "4c", 0, 0.3197, 0.25], ["O", "8f", 0, 0.2652, 0.507], ["H", "16h", 0.1004, 0.3147, 0.5705], ["Cl", "8g", 0.2389, 0.0248, 0.25]], "relaxed_in": "r²SCAN", "starting_structure": "a measured one from the Crystallography Open Database"}, "ground_state": {"method": "r²SCAN", "program": "our DFT code", "energy_above_hull_meV_per_atom": 0, "magnetic_order": "none"}, "notes_on_the_results": {"notes": ["Charges from +4 to −2 were calculated, in a supercell of 80 atoms whose images lie 10.7 Å apart. There, at one mean-value k-point, away from Γ, VASP relaxed 35 defect structures with PBEsol, and then, with r²SCAN, the best at each charge that the defect held. A relaxation stops, often at its first step in the second functional, once it is predicted to gain under 4 meV more in the first or 8 meV in the second, and that gain is counted. One that runs out of steps may have up to 50 meV left. The size correction (after Kumagai and Oba) uses a static permittivity of 8.6 to 9.5 by axis. Of two sites it is on the one that is lowest at a charge of +2, by 0.23 eV in PBEsol. Its other charges were started only there, and on another site its levels may differ.", "The band edges are HSE06's, by our DFT code, 6.9 eV apart. Aligned by the mean electrostatic potential, HSE06's valence-band top lies 0.59 eV below r²SCAN's, and its conduction-band bottom 0.20 eV above r²SCAN's, whose gap is 6.15 eV with the supercell's settings. Unless it is said below, a deep level stays put while those edges move, so its depth changes by that edge's shift.", "The defect's levels aren't settled, since at a charge of −2 the whole cell rearranged. Started from the same rearrangement, the perfect supercell gains nothing that matters in PBEsol, so the rearrangement is the defect's own, and reaches too far for this cell.", "The study goes on without counting those runs of the defect, so none of the numbers below is settled. That leaves no calculated state at a charge of −2, though one there may be stable. It may lie far lower, so any formation energy below may be far too high, and any charge beyond those that were calculated is a guess. As the Fermi level rises through the gap, the defect's charge goes from +2 to +1, then 0. (+2/+1) lies 1.05 eV above the valence-band top and 5.89 eV below the conduction-band bottom. (+1/0) lies 4.06 eV above the valence-band top and 2.88 eV below the conduction-band bottom.", "At a charge of +2, it has 2 O at 1.90 to 1.94 Å and 4 Cl at 2.24 to 2.29 Å, where Li had 2 O at 2.04 Å and 4 Cl at 2.63 Å. At a charge of +1, with three unpaired electrons and 91% of the atoms' spin on one Co, it has 2 O at 2.10 Å and 4 Cl at 2.45 to 2.49 Å, where Li had 2 O at 2.04 Å and 4 Cl at 2.63 Å. At a charge of 0, with two unpaired electrons and 96% of the atoms' spin on one Co, it has 2 O at 2.16 Å and 4 Cl at 2.57 Å, where Li had 2 O at 2.04 Å and 4 Cl at 2.63 Å.", "Formation energy, not settled: 1.02 eV with the Fermi level in mid-gap (−3.50 eV at the valence-band top and 1.61 eV at the conduction-band bottom), under the conditions of growth that favour the defect most, with chemical potentials, counted from the elements at 0 K, of −0.76 eV for Co and −2.94 eV for Li, in equilibrium with Cl₂ gas at 1000 K and 1 bar, H₂ gas at 1000 K and 1 bar, solid LiCl from the Materials Project and solid Co₃O₄ from the Materials Project. Where the energy is below zero, the defect would form until it had moved the Fermi level.", "At a charge of 0 the defect can capture a hole from the valence-band top, which frees 4.06 eV. Its luminescence isn't settled, since its levels aren't, so these numbers are only for information. The atoms then move, by 2.0 amu^½ Å in mass-weighted distance, and give 0.89 eV to phonons, so the emission peaks at 3.17 eV. Of that relaxation, 0.50 eV is the correction for the cell's size, mostly for the ions' polarisation beyond it. The motion and its forces are only those within the cell. By the forces that set off that motion, the phonons' mean energy is 99 meV, and so the Huang–Rhys factor is 9.0. That makes the band 0.70 eV wide at half its height in the cold, and 0.71 eV at 300 K. The two states' parabolas cross 2.8 eV up, which is the classical barrier to capture without light. Any error in HSE06's gap passes into these energies.", "At a charge of +4 and −2 at least one starting structure didn't settle, or rearranged the whole cell, and is left out. Where Co has a partly filled d or f shell, its levels are less sure, since r²SCAN misplaces such a shell.", "These further numbers aren't settled. A state at a charge of −2 isn't counted, since the whole cell rearranged. If it is counted, then by r²SCAN's own states, at +4, +3, +2, +1, 0, −1 and −2, (0/−2) lies 2.12 eV below the conduction-band bottom."]}, "run_times": {"this_property": ["Our DFT code, r²SCAN single point (20 atoms, 36 k-points): 7 s on 4 vCPUs (AMD EPYC).", "Our DFT code, HSE06 single point with band energies (20 atoms, 32 k-points, bands at 1 k-point): 22 s on 16 vCPUs (AMD EPYC).", "Our DFT code, r²SCAN single point with band energies (20 atoms, 108 k-points, bands at 4 k-points): 10 s on 4 vCPUs (AMD EPYC).", "Our DFT code, r²SCAN DFPT Γ-point phonons, permittivity and Born charges with their ground state (20 atoms, 36 k-points, further k-points of its own for the field's response): 22 s on 16 vCPUs (AMD EPYC).", "pydefect, finite-size charge corrections, 42 runs: 2 to 3 s each on 4 vCPUs, summing to 88 s.", "Its runs, timed or not, include those on the perfect crystal, and any on an element, but not those behind its hull of competing phases."]}}